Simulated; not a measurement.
{"formula": "KBS4O12Cl4", "space_group": "Cc", "property": "large polarons", "method": {"name": "r²SCAN, by Fröhlich's model and Feynman's solution of it, from the band masses, the Born charges and the vibrations at Γ", "program": "dft", "known_error": "In our tests on six simple semiconductors and halides, the electrons' coupling lay within 20% of the value that follows from measurements in five (listed by Devreese, arXiv:cond-mat/0004497) and was half of it in CuCl (whose measured phonon we took from memory), and holes, edges of d or f bands and compounds of Pb, Bi or Po weren't tested."}, "notes": ["Masses are in electron masses, at the polar phonons' energy from each band edge, and α is the Fröhlich coupling. The model leaves out short-range forces, which can trap a carrier whatever its α.", "Here k is in the reciprocal vectors of the cell that is given.", "The remaining notes are on the crystal's structure and ground state.", "The gap in r²SCAN is typically 20 to 30% too narrow, by our tests."], "caution": "Some of these results are doubtful; see the notes after them.", "structure": {"cell": {"a": 8.198, "b": 20.375, "c": 10.547, "beta": 108.9}, "sites": [["K", "4a", 0.0039, 0.0834, 0.0042], ["B", "4a", 0.0678, 0.3792, 0.9044], ["S", "4a", 0.1638, 0.3514, 0.6902], ["S", "4a", 0.3415, 0.0204, 0.3581], ["S", "4a", 0.3576, 0.4082, 0.1045], ["S", "4a", 0.4071, 0.2242, 0.4675], ["Cl", "4a", 0.0695, 0.1461, 0.6269], ["Cl", "4a", 0.1645, 0.246, 0.3521], ["Cl", "4a", 0.4298, 0.1751, 0.0608], ["Cl", "4a", 0.4723, 0.0465, 0.7881], ["O", "4a", 0.1126, 0.3986, 0.7859], ["O", "4a", 0.2183, 0.3608, 0.0199], ["O", "4a", 0.235, 0.0565, 0.2457], ["O", "4a", 0.2439, 0.2936, 0.7576], ["O", "4a", 0.2652, 0.0136, 0.9428], ["O", "4a", 0.2453, 0.39, 0.6153], ["O", "4a", 0.3407, 0.4155, 0.2343], ["O", "4a", 0.3687, 0.4652, 0.029], ["O", "4a", 0.4004, 0.1895, 0.5829], ["O", "4a", 0.4555, 0.1782, 0.3689], ["O", "4a", 0.4866, 0.064, 0.4475], ["O", "4a", 0.5045, 0.2835, 0.4829]], "relaxed_in": "r²SCAN", "starting_structure": "a calculated one from the Materials Project"}, "values": {"electron_frohlich_coupling": null, "electron_polaron_binding_meV": null, "electron_polaron_mass_m_e": null, "hole_frohlich_coupling": null, "hole_polaron_binding_meV": null, "hole_polaron_mass_m_e": null, "mean_longitudinal_polar_phonon_meV": null}, "ground_state": {"method": "r²SCAN", "program": "dft", "energy_above_hull_meV_per_atom": 5, "magnetic_order": "none"}, "notes_on_the_results": {"notes": ["A polar vibration is so soft that the coupling depends on small errors in the forces. The lowest polar one lies at 8i cm⁻¹, and its kinetic energy is 60% Cl, 28% O and 12% S. Adding (2.5 meV)² to the square of each vibration's energy changes the coupling by more than our limit of 8%.", "ε∞ is 2.19 and ε₀ is too large to be sure of, and 1/ε∞ − 1/ε₀, as a mean over directions, is 0.181. The longitudinal polar modes that screen most lie between 7 and 150 meV. One mean stands for them only roughly. Of all this, only ε∞ counts as a value.", "Electrons, at Γ: the conductivity mass is 1.8, and α uses ⟨√m⟩² = 2.2. Summed over the polar modes, α is 6.76, and with a mean phonon of 34 meV the length √(ħ/2mω) is 7.1 Å. The polaron is bound by 260 meV, and its mass is 69. With the band's anisotropy, the coupling is taken to add to the polaron's mass as α = 8.29 would in a round band. By direction and band, the masses run from about 0.82 to 5.2 or more, so one mass stands for them only roughly. The polaron's binding and mass are unsure, since so strongly coupled a carrier may well trap itself and hop, which a large polaron's model doesn't describe. None of these numbers for the electrons counts as a value, since they rest on that soft vibration.", "Holes, at the zone-boundary point k = (0.5, 0.5, −0.5): the conductivity mass is 9.6, and α uses ⟨√m⟩² = 18. Summed over the polar modes, α is 19.35, and with a mean phonon of 33 meV the length √(ħ/2mω) is 2.5 Å. The polaron is bound by 1420 meV, and its mass is 150000. With the band's anisotropy, the coupling is taken to add to the polaron's mass as α = 30.18 would in a round band. By direction and band, the masses run from about 3.0 to 69 or more, so one mass stands for them only roughly. The polaron's binding and mass are unsure, since so strongly coupled a carrier may well trap itself and hop, which a large polaron's model doesn't describe. None of these numbers for the holes counts as a value, since they rest on that soft vibration.", "The lowest vibration at Γ, at 8i cm⁻¹, is too near zero to tell whether the crystal would distort."]}, "run_times": {"this_property": ["r²SCAN DFPT Γ-point phonons, permittivity and Born charges with their ground state (44 atoms, 12 k-points, further k-points of its own for the field's response): 5.8 min on 16 vCPUs (Intel Xeon).", "r²SCAN single point with band energies, 3 runs (44 atoms, 12 k-points): from 36 s (bands at 17 k-points) to 4.7 min (bands at 189 k-points) on 16 vCPUs (Intel Xeon), summing to 7.5 min.", "Together these used 3.5 vCPU-hours."]}}